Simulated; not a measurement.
{"formula": "SrSnVO5", "space_group": "C2/c", "property": "effective masses", "method": {"name": "r²SCAN+U without spin–orbit coupling or phonons, as the bare bands' conductivity masses, averaged over each edge's carriers at 300 K", "program": "The DFT code and BoltzTraP2 26.3.1"}, "notes": ["A carrier's mass is the harmonic mean over directions.", "The distance to the next band is the least at one k-point, among the states within 0.1 eV of the edge.", "The moments are held in their order, which a real crystal may have lost at 300 K. Another order, even of nearly the same energy, can halve or double a heavy mass.", "Values are capped at 50 mₑ. A heavier mass is only rough, and the interpolation's noise can make it far too light.", "These masses can depend strongly on the U, and with the same U two codes differed by a quarter in one of our tests. Real carriers in such a crystal may hop as small polarons, which are left out.", "Coordinates of k are in the reciprocal axes of the conventional cell.", "The remaining notes are on the crystal's structure and ground state.", "r²SCAN+U can choose the wrong magnetic order, or give one to a crystal that really has none.", "A U can give moments to a compound with one d electron that really has none, as it does the metal SrVO₃, and VO₂, whose ions really pair."], "caution": "Some of these results are doubtful; see the notes after them.", "values": {"electron_mass_mₑ": 4.4, "electron_masses_by_direction_mₑ": {"along b": 2.1, "along a": 5.0, "normal to the ab plane": "over 50"}, "electron_density_of_states_mass_mₑ": 5.7, "effective_density_of_conduction_states_at_300_K_per_cm3": 3.4e+20, "conduction_bottom_at": "zone-boundary point k = (0, 0, 0.5)", "distance_to_the_next_conduction_band_of_its_spin_eV": 0.63, "hole_mass_mₑ": 6.9, "hole_masses_by_direction_mₑ": {"at 19° from a": 4.2, "at 19° from the normal to the ab plane": 9.3, "along b": 12}, "hole_density_of_states_mass_mₑ": 9.5, "effective_density_of_valence_states_at_300_K_per_cm3": 7.3e+20, "valence_top_at": "near k = (0.41, 0.01, −0.31)", "distance_to_the_next_valence_band_of_its_spin_eV": 2.21}, "structure": {"cell": {"a": 6.817, "b": 9.485, "c": 7.347, "beta": 111.8}, "sites": [["Sr", "4e", 0, 0.332, 0.25], ["Sn", "4a", 0, 0, 0], ["V", "4e", 0, 0.6808, 0.25], ["O", "4e", 0, 0.0769, 0.25], ["O", "8f", 0.1003, 0.2029, 0.6107], ["O", "8f", 0.1787, 0.4372, 0.9215]], "relaxed_in": "r²SCAN+U (U = 1 eV on V)", "starting_structure": "a calculated one from the Alexandria database"}, "ground_state": {"method": "r²SCAN+U", "program": "dft", "energy_above_hull_meV_per_atom": 54, "magnetic_order": "antiferromagnetic"}, "notes_on_the_results": {"notes": ["Electrons, whose edge lies at the zone-boundary point k = (0, 0, 0.5): 2.14 mₑ along b, 4.98 along a and 110 normal to the ab plane, with a harmonic mean of 4.44. Their density-of-states mass, with all bands and valleys, is 5.68 mₑ. At the edge's own wavevector, the next band of its spin lies 0.70 eV higher. Among the states within 0.1 eV of the edge, that vertical distance falls to about 0.63 eV.", "The gap of these bands, 1.16 eV, is well under HSE06's, 2.77, but HSE06 can overstate the gaps of such compounds, so either may be the nearer."], "on_the_method": {"known_error": "We have no test on magnets or on bands as narrow as its electrons' and holes', whose masses depend strongly on the functional and the U, and whose real carriers often hop as small polarons."}}, "run_times": {"this_property": ["r²SCAN+U single point with band energies, 5 runs (16 atoms, 175 k-points, spin-polarised): from 22 s (bands at 1 k-point) to 1.7 min (bands at 320 k-points) on 16 vCPUs (AMD EPYC), summing to 5.1 min.", "BoltzTraP2, band interpolation and Boltzmann transport (16 atoms, 4 bands, 347 irreducible k-points): 4 s on 4 vCPUs (Intel Xeon).", "Together these used 82 vCPU-minutes."]}}